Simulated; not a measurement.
{"material": "amorphous SiO₂/largely crystalline HfO₂ with an oxide layer of 50% Ce and 50% Li", "family": "dipole layers between amorphous silica and largely crystalline hafnia", "design": {"dopant": "Li", "codopant": "Ce", "share": 50}, "added_cations_1e14_per_cm2": {"Ce": 3.63, "Li": 3.63}, "method": "Learned potentials made this structure. NEP89 quenched the two films, and PET-MAD relaxed them, and then, with every mass set to 25 u, melted the middle of the stack at 5000 K, held it at 3200 K for 4.5 ps, cooled it to 1400 K in 9 ps and then to 100 K, and relaxed it. r²SCAN at 500 eV (PAW, Γ point, dipole correction) then relaxed it for up to 12 steps, towards 0.12 eV/Å. Atoms tagged 0 stayed where the potentials put them, and those tagged 2 moved as one body. The undoped stacks' and crystalline oxides' values were calculated beforehand in the DFT code, with the same PAW files. A threshold shift is the vacuum step of a blank, which is the same stack with a layer of HfO₂, less this stack's.", "check_against_measurements": "This method missed its check: for six elements, differences between mean shifts were 0.32 V off, where 0.25 was allowed and predicting no change gives 0.44. That supports a large change's direction, and not its size. The other quantities are unchecked. No measured shift was compared for Ce. No measured shift was compared for Li.", "limits": "There is no silicon channel, gate metal or fixed charge, and the layer was put at the interface by hand. The potentials have no explicit long-range electrostatics. PET-MAD's energies favour large dipoles more than r²SCAN's do, so it probably exaggerates differences between layers. The slab's free faces can set its gap. The melt's height is fixed by an assumed volume for each oxide, which the added thickness mostly repeats.", "note": "This is one small glass. Its step scatters from glass to glass by 0.6 to 1.2 V, depending on the layer, so only the mean of many is a prediction. A state's shares are as the DFT code divides it among the atoms, and another division would give other shares.", "zero_of_the_shifts": "The blank only adds HfO₂ to HfO₂, which should shift nothing, yet its vacuum step lies 0.26 ± 0.05 V from that of the stack with no layer, for an unknown cause. So the zero of these shifts is unsure by about that much, and those from the blank were mostly more negative than the measured ones.", "threshold_shift_of_all_cells_V": {"mean": -0.729, "standard_error": 0.064, "cells": 121, "mean_from_the_stack_with_no_layer": -0.467}, "r2SCAN": {"vacuum_step_hafnia_less_silica_eV": -1.515, "slab_gap_eV": 1.876, "highest_filled_state_shares": {"Si": 0.03, "O": 0.93, "Hf": 0.01, "Ce": 0.02, "Li": 0.01}, "lowest_empty_state_shares": {"Si": 0.0, "O": 0.03, "Hf": 0.0, "Ce": 0.97, "Li": 0.0}, "threshold_shift_V": -0.887, "largest_force_left_eV_per_angstrom": 0.046, "dopants": {"Ce": {"effective_coordination_number": 4.84, "oxygen_bond_angstrom": 2.208, "share_of_its_oxygens_on_Si": 0.59, "share_of_its_oxygens_on_Hf": 0.35}, "Li": {"effective_coordination_number": 2.83, "oxygen_bond_angstrom": 1.982, "share_of_its_oxygens_on_Si": 0.45, "share_of_its_oxygens_on_Hf": 0.45}}, "Si_O_Si_bridges": 42, "oxygens_on_one_Si": 12, "O_O_bonds": 0}, "structure_from_the_learned_potentials": {"cell_angstrom": [10.5, 10.5, 29.0], "elements": "Si O O O O O Si Si Si O O Si O O O O Si O Si O O Si Si O O O Si O O Si O O Si Si O Si O Si O O Si Si Si O O O O O Si O O O O O O O O O Si O O O Si O Si O Si O O O Si O Hf Hf Hf O O O O O O O O O O O O Hf Hf Hf O O Hf Hf Hf O Hf Hf O Hf Hf O O O O O Hf O O O Hf Hf O Hf O O O Hf O Hf O O O O O O O O Hf O O O O O O Hf Hf Hf O Hf O O O O Ce Li Ce O Li O Li O Li Ce O O O O O O O Ce", "tags": "111000101110100101011000000101000111100011001001010100101011011010010101222211222112211111121122212121211122111121112212211112222212212122211122111111111111111111", "positions_angstrom": [[8.298, 4.342, 11.243], [9.056, 5.185, 10.086], [4.876, 9.932, 10.564], [1.648, 9.165, 5.873], [3.771, 7.743, 5.495], [7.476, 1.032, 6.136], [4.138, 9.788, 12.048], [8.667, 5.42, 8.55], [4.8, 4.937, 16.042], [2.652, 10.427, 11.762], [8.029, 5.123, 12.615], [5.131, 8.196, 6.282], [0.82, 8.697, 11.934], [7.151, 5.95, 8.43], [3.136, 3.356, 7.439], [6.09, 5.934, 16.052], [9.757, 3.975, 6.527], [3.29, 5.552, 15.904], [4.71, 3.02, 7.411], [4.702, 3.155, 11.521], [1.952, 4.518, 9.451], [0.182, 9.459, 6.489], [2.316, 7.725, 6.192], [6.136, 0.165, 8.159], [9.752, 8.157, 6.152], [8.655, 4.036, 7.716], [6.038, 0.501, 6.599], [4.224, 8.202, 12.488], [9.465, 2.635, 5.722], [2.179, 5.718, 10.537], [4.958, 1.707, 6.473], [1.26, 6.576, 5.772], [10.224, 6.617, 6.337], [5.465, 7.114, 12.653], [9.638, 1.493, 15.968], [5.794, 2.849, 10.396], [10.108, 6.915, 13.384], [5.891, 5.716, 7.441], [1.317, 1.88, 8.74], [0.708, 3.971, 7.244], [6.184, 10.456, 9.753], [4.002, 4.245, 12.531], [0.189, 0.71, 8.899], [9.818, 6.382, 7.909], [7.44, 9.461, 9.985], [0.458, 9.828, 8.065], [9.933, 0.17, 5.774], [7.73, 9.502, 12.51], [9.016, 1.282, 6.49], [4.789, 0.107, 13.284], [6.062, 6.858, 6.267], [0.164, 0.336, 10.49], [9.345, 1.273, 8.11], [4.539, 5.926, 8.332], [3.193, 6.969, 10.098], [2.402, 7.455, 7.802], [6.4, 7.392, 11.312], [9.585, 5.311, 5.599], [1.049, 10.271, 11.837], [0.773, 6.336, 10.977], [4.741, 8.423, 7.853], [9.0, 4.16, 15.177], [10.412, 7.36, 11.869], [5.104, 2.772, 8.955], [7.64, 8.447, 11.268], [5.697, 9.625, 5.776], [1.774, 3.389, 8.309], [9.052, 7.72, 11.055], [5.662, 4.224, 6.841], [4.983, 5.551, 12.829], [3.788, 7.325, 8.609], [6.566, 1.379, 10.53], [4.422, 4.553, 23.065], [7.923, 9.806, 23.083], [6.172, 1.889, 21.968], [7.922, 0.774, 21.69], [2.689, 9.911, 19.579], [7.819, 7.477, 17.892], [6.174, 8.511, 23.452], [4.424, 3.3, 21.48], [7.926, 8.555, 21.497], [6.204, 4.677, 19.639], [0.82, 4.932, 17.628], [6.17, 5.7, 23.497], [6.169, 0.455, 23.504], [1.143, 7.426, 17.756], [6.192, 0.945, 16.044], [2.699, 6.064, 17.863], [4.383, 8.742, 19.325], [6.262, 6.138, 18.153], [4.423, 7.272, 17.934], [4.422, 0.773, 21.683], [9.679, 6.242, 17.977], [0.937, 3.626, 19.339], [4.422, 9.807, 23.08], [0.922, 0.774, 21.683], [0.922, 4.555, 23.07], [7.968, 3.628, 19.386], [4.425, 8.553, 21.496], [6.085, 0.828, 18.117], [7.921, 4.553, 23.068], [5.402, 3.556, 15.43], [2.672, 0.457, 23.501], [7.484, 1.708, 13.592], [3.501, 3.298, 13.733], [0.98, 2.31, 17.82], [2.674, 7.143, 21.977], [9.669, 3.261, 23.443], [9.658, 2.159, 19.761], [9.708, 7.697, 19.69], [4.463, 3.462, 19.369], [1.104, 8.642, 19.364], [9.675, 8.514, 23.453], [7.78, 8.724, 19.411], [9.722, 4.768, 19.613], [4.373, 10.13, 17.779], [7.923, 6.029, 21.685], [9.672, 1.892, 21.972], [6.166, 7.396, 19.86], [9.674, 7.144, 21.978], [2.674, 5.702, 23.498], [0.644, 10.223, 18.158], [8.19, 10.292, 18.255], [7.801, 2.294, 17.83], [2.673, 2.155, 19.811], [2.674, 3.262, 23.435], [0.918, 3.301, 21.486], [9.674, 0.456, 23.505], [2.672, 1.89, 21.966], [7.922, 3.301, 21.483], [2.526, 0.969, 15.954], [9.672, 5.702, 23.498], [0.924, 6.026, 21.684], [2.679, 7.361, 19.828], [0.923, 8.552, 21.496], [9.699, 1.111, 17.914], [0.922, 9.808, 23.079], [6.173, 7.144, 21.976], [6.171, 3.259, 23.437], [2.641, 0.875, 18.077], [6.135, 2.12, 19.806], [9.599, 6.689, 16.022], [4.424, 6.026, 21.679], [2.672, 8.514, 23.45], [4.252, 1.616, 14.935], [6.408, 9.531, 13.917], [8.667, 1.027, 12.145], [2.745, 4.959, 11.831], [0.573, 7.07, 14.961], [6.895, 3.981, 10.496], [0.693, 0.877, 14.937], [6.435, 7.522, 13.878], [0.273, 3.613, 16.261], [7.699, 2.628, 15.546], [4.369, 2.108, 17.853], [0.301, 0.555, 13.032], [8.007, 4.974, 17.816], [9.113, 2.954, 11.459], [6.092, 9.879, 19.582], [2.726, 4.681, 19.372], [4.67, 4.711, 17.706], [8.207, 6.141, 14.509]]}, "structure_after_r2SCAN": {"cell_angstrom": [10.5, 10.5, 29.0], "elements": "Si O O O O O Si Si Si O O Si O O O O Si O Si O O Si Si O O O Si O O Si O O Si Si O Si O Si O O Si Si Si O O O O O Si O O O O O O O O O Si O O O Si O Si O Si O O O Si O Hf Hf Hf O O O O O O O O O O O O Hf Hf Hf O O Hf Hf Hf O Hf Hf O Hf Hf O O O O O Hf O O O Hf Hf O Hf O O O Hf O Hf O O O O O O O O Hf O O O O O O Hf Hf Hf O Hf O O O O Ce Li Ce O Li O Li O Li Ce O O O O O O O Ce", "tags": "111000101110100101011000000101000111100011001001010100101011011010010101222211222112211111121122212121211122111121112212211112222212212122211122111111111111111111", "positions_angstrom": [[8.319, 4.353, 11.242], [9.065, 5.197, 10.082], [4.875, 9.934, 10.523], [1.648, 9.165, 5.873], [3.771, 7.743, 5.495], [7.476, 1.032, 6.136], [4.163, 9.811, 12.016], [8.667, 5.42, 8.55], [4.971, 5.0, 15.917], [2.679, 10.461, 11.748], [8.034, 5.152, 12.601], [5.131, 8.196, 6.282], [0.859, 8.718, 11.866], [7.151, 5.95, 8.43], [3.136, 3.356, 7.439], [6.285, 5.964, 15.935], [9.757, 3.975, 6.527], [3.478, 5.639, 15.776], [4.71, 3.02, 7.411], [4.699, 3.215, 11.506], [1.978, 4.501, 9.462], [0.182, 9.459, 6.489], [2.316, 7.725, 6.192], [6.136, 0.165, 8.159], [9.752, 8.157, 6.152], [8.655, 4.036, 7.716], [6.038, 0.501, 6.599], [4.221, 8.229, 12.459], [9.465, 2.635, 5.722], [2.195, 5.723, 10.522], [4.958, 1.707, 6.473], [1.26, 6.576, 5.772], [10.224, 6.617, 6.337], [5.481, 7.167, 12.64], [9.794, 1.591, 15.843], [5.795, 2.874, 10.393], [10.16, 6.932, 13.289], [5.891, 5.716, 7.441], [1.317, 1.88, 8.74], [0.708, 3.971, 7.244], [6.189, 10.484, 9.75], [4.01, 4.3, 12.529], [0.189, 0.71, 8.899], [9.818, 6.382, 7.909], [7.466, 9.522, 10.001], [0.458, 9.828, 8.065], [9.933, 0.17, 5.774], [7.814, 9.501, 12.52], [9.016, 1.282, 6.49], [4.862, 0.135, 13.218], [6.062, 6.858, 6.267], [0.17, 0.346, 10.484], [9.345, 1.273, 8.11], [4.539, 5.926, 8.332], [3.214, 6.973, 10.101], [2.402, 7.455, 7.802], [6.425, 7.44, 11.302], [9.585, 5.311, 5.599], [1.078, 10.29, 11.815], [0.779, 6.358, 10.883], [4.741, 8.423, 7.853], [9.126, 4.275, 15.099], [10.444, 7.389, 11.78], [5.104, 2.772, 8.955], [7.674, 8.481, 11.258], [5.697, 9.625, 5.776], [1.774, 3.389, 8.309], [9.074, 7.75, 10.988], [5.662, 4.224, 6.841], [4.995, 5.604, 12.816], [3.788, 7.325, 8.609], [6.548, 1.399, 10.542], [4.603, 4.635, 22.932], [8.103, 9.888, 22.95], [6.352, 1.971, 21.836], [8.103, 0.856, 21.558], [2.864, 9.976, 19.454], [7.977, 7.559, 17.748], [6.354, 8.593, 23.32], [4.604, 3.382, 21.347], [8.106, 8.637, 21.365], [6.371, 4.746, 19.524], [0.987, 5.005, 17.49], [6.35, 5.782, 23.365], [6.349, 0.537, 23.372], [1.328, 7.507, 17.632], [6.347, 0.996, 15.924], [2.868, 6.14, 17.733], [4.559, 8.809, 19.191], [6.438, 6.202, 18.048], [4.605, 7.332, 17.81], [4.603, 0.855, 21.55], [9.854, 6.321, 17.856], [1.112, 3.702, 19.205], [4.602, 9.889, 22.947], [1.102, 0.856, 21.551], [1.102, 4.637, 22.938], [8.146, 3.706, 19.261], [4.605, 8.635, 21.364], [6.268, 0.888, 18.002], [8.101, 4.635, 22.936], [5.553, 3.613, 15.297], [2.852, 0.539, 23.368], [7.509, 1.765, 13.5], [3.544, 3.346, 13.741], [1.149, 2.384, 17.692], [2.854, 7.225, 21.845], [9.849, 3.343, 23.311], [9.829, 2.237, 19.627], [9.88, 7.767, 19.558], [4.634, 3.523, 19.23], [1.276, 8.714, 19.236], [9.856, 8.596, 23.321], [7.958, 8.795, 19.271], [9.907, 4.846, 19.493], [4.543, 10.2, 17.656], [8.103, 6.111, 21.552], [9.852, 1.974, 21.84], [6.351, 7.469, 19.732], [9.854, 7.226, 21.846], [2.854, 5.784, 23.365], [0.792, 10.304, 18.07], [8.352, 10.373, 18.126], [7.962, 2.378, 17.7], [2.849, 2.229, 19.682], [2.854, 3.344, 23.303], [1.098, 3.383, 21.354], [9.854, 0.538, 23.372], [2.853, 1.972, 21.834], [8.102, 3.383, 21.35], [2.662, 1.0, 15.856], [9.852, 5.784, 23.366], [1.104, 6.108, 21.551], [2.856, 7.43, 19.697], [1.103, 8.634, 21.364], [9.861, 1.192, 17.78], [1.102, 9.89, 22.946], [6.353, 7.226, 21.844], [6.351, 3.341, 23.305], [2.8, 0.937, 17.976], [6.303, 2.188, 19.67], [9.767, 6.781, 15.916], [4.604, 6.108, 21.547], [2.853, 8.596, 23.318], [4.396, 1.659, 14.884], [6.476, 9.597, 13.925], [8.697, 1.041, 12.08], [2.728, 4.997, 11.851], [0.714, 7.021, 14.807], [6.923, 3.976, 10.495], [0.829, 0.95, 14.842], [6.438, 7.601, 13.86], [0.4, 3.683, 16.115], [7.846, 2.715, 15.43], [4.526, 2.174, 17.701], [0.328, 0.569, 13.001], [8.184, 5.058, 17.713], [9.167, 2.985, 11.464], [6.266, 9.944, 19.451], [2.906, 4.75, 19.226], [4.857, 4.768, 17.574], [8.285, 6.251, 14.455]]}, "run_times": ["melt and quench of 2 cells with the learned potential PET-MAD, 64 runs (162 atoms): 2,129 to 5,358 s each on 4 vCPUs (AMD EPYC, Intel Xeon).", "r²SCAN relaxation, 128 runs (162 atoms): 332 to 5,263 s each on 16 vCPUs (AMD EPYC, Intel Xeon).", "HSE06 single point, 4 runs (162 atoms): 456 to 1,578 s each on 16 vCPUs (AMD EPYC, Intel Xeon)."]}